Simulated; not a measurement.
{"material": "amorphous SiO₂/largely crystalline HfO₂ with an oxide layer of 50% Ga and 50% Sr", "family": "dipole layers between amorphous silica and largely crystalline hafnia", "design": {"dopant": "Sr", "codopant": "Ga", "share": 50}, "added_cations_1e14_per_cm2": {"Ga": 3.63, "Sr": 3.63}, "method": "Learned potentials made this structure. NEP89 quenched the two films, and PET-MAD relaxed them, and then, with every mass set to 25 u, melted the middle of the stack at 5000 K, held it at 3200 K for 4.5 ps, cooled it to 1400 K in 9 ps and then to 100 K, and relaxed it. r²SCAN at 500 eV (PAW, Γ point, dipole correction) then relaxed it for up to 12 steps, towards 0.12 eV/Å. Atoms tagged 0 stayed where the potentials put them, and those tagged 2 moved as one body. The undoped stacks' and crystalline oxides' values were calculated beforehand in the DFT code, with the same PAW files. A threshold shift is the vacuum step of a blank, which is the same stack with a layer of HfO₂, less this stack's.", "check_against_measurements": "This method missed its check: for six elements, differences between mean shifts were 0.32 V off, where 0.25 was allowed and predicting no change gives 0.44. That supports a large change's direction, and not its size. The other quantities are unchecked. No measured shift was compared for Ga. Measured with Sr alone, in other stacks: the most negative of five caps of unknown dose (Kirsch et al., Applied Physics Letters, 2008), whose shifts were 0.25 to 0.6 V in size (Sivasubramani et al., VLSI Symposium 2007).", "limits": "There is no silicon channel, gate metal or fixed charge, and the layer was put at the interface by hand. The potentials have no explicit long-range electrostatics. PET-MAD's energies favour large dipoles more than r²SCAN's do, so it probably exaggerates differences between layers. The slab's free faces can set its gap. The melt's height is fixed by an assumed volume for each oxide, which the added thickness mostly repeats.", "note": "This is one small glass. Its step scatters from glass to glass by 0.6 to 1.2 V, depending on the layer, so only the mean of many is a prediction. A state's shares are as the DFT code divides it among the atoms, and another division would give other shares.", "zero_of_the_shifts": "The blank only adds HfO₂ to HfO₂, which should shift nothing, yet its vacuum step lies 0.26 ± 0.05 V from that of the stack with no layer, for an unknown cause. So the zero of these shifts is unsure by about that much, and those from the blank were mostly more negative than the measured ones.", "threshold_shift_of_all_cells_V": {"mean": -0.615, "standard_error": 0.08, "cells": 128, "mean_from_the_stack_with_no_layer": -0.35}, "r2SCAN": {"vacuum_step_hafnia_less_silica_eV": -0.43, "slab_gap_eV": 4.125, "highest_filled_state_shares": {"O": 0.94, "Si": 0.0, "Hf": 0.04, "Ga": 0.01, "Sr": 0.0}, "lowest_empty_state_shares": {"O": 0.67, "Si": 0.19, "Hf": 0.02, "Ga": 0.04, "Sr": 0.07}, "threshold_shift_V": -1.431, "largest_force_left_eV_per_angstrom": 0.029, "dopants": {"Ga": {"effective_coordination_number": 4.21, "oxygen_bond_angstrom": 1.868, "share_of_its_oxygens_on_Si": 0.38, "share_of_its_oxygens_on_Hf": 0.56}, "Sr": {"effective_coordination_number": 5.04, "oxygen_bond_angstrom": 2.534, "share_of_its_oxygens_on_Si": 0.48, "share_of_its_oxygens_on_Hf": 0.57}}, "Si_O_Si_bridges": 42, "oxygens_on_one_Si": 11, "O_O_bonds": 0}, "structure_from_the_learned_potentials": {"cell_angstrom": [10.5, 10.5, 29.0], "elements": "O O O O Si O Si O O O O O Si O O Si Si Si O Si Si O O O Si O Si O O Si O O O Si O O O O O Si Si O O Si O O O O O Si Si O O O O O O Si Si O Si O O O Si Si O O Si O O Si O Hf Hf O O O O O O O O O O O O Hf O O Hf Hf O O O Hf Hf O O Hf O Hf Hf O Hf Hf Hf Hf O O Hf O Hf O O O O O O O O O O Hf O O O O Hf Hf Hf Hf O O O O Hf O Hf O O Hf O O O O O Ga O Sr Ga Sr O O O Sr O Ga Sr O O Ga", "tags": "010011110010000101000110111100010010000011101100100010111111000110101101212112222211122112221222111211121121112222121111211121222112122222212111111111111111111111", "positions_angstrom": [[7.958, 3.794, 7.768], [6.349, 8.956, 10.194], [5.118, 6.359, 5.468], [9.864, 5.05, 6.217], [3.152, 9.101, 9.72], [1.315, 3.111, 10.25], [2.015, 2.652, 11.671], [5.767, 0.626, 11.655], [9.252, 0.925, 7.919], [0.346, 1.408, 5.786], [3.842, 2.591, 11.379], [6.62, 9.999, 7.782], [1.799, 3.466, 8.73], [5.679, 4.941, 7.557], [5.818, 0.955, 5.609], [0.0, 5.811, 15.503], [1.825, 1.175, 6.464], [6.941, 10.206, 11.058], [1.164, 7.209, 6.675], [4.845, 2.131, 6.16], [5.746, 4.946, 5.924], [5.996, 3.611, 9.854], [3.868, 0.853, 13.58], [1.703, 10.051, 6.469], [0.91, 10.345, 11.37], [0.438, 7.269, 16.168], [7.935, 6.97, 14.893], [4.483, 5.244, 11.043], [5.318, 7.782, 7.797], [0.31, 5.913, 7.249], [3.46, 8.271, 6.123], [1.905, 3.638, 12.874], [8.858, 8.914, 8.948], [5.643, 9.071, 8.731], [8.89, 7.82, 13.752], [2.117, 8.838, 8.548], [7.311, 4.863, 5.459], [4.976, 3.59, 5.408], [1.847, 2.175, 7.752], [2.095, 8.552, 6.95], [8.834, 7.328, 9.384], [10.097, 5.889, 18.23], [7.926, 0.602, 10.131], [9.296, 1.217, 6.29], [6.714, 6.303, 14.074], [3.392, 3.812, 9.064], [4.357, 10.012, 9.049], [9.771, 6.56, 8.274], [7.497, 6.52, 9.488], [6.4, 3.652, 8.241], [5.002, 7.804, 6.197], [8.697, 2.614, 5.714], [9.298, 7.462, 11.057], [8.28, 0.032, 5.74], [0.013, 0.1, 10.061], [0.032, 9.442, 12.44], [3.853, 7.702, 10.146], [9.126, 10.486, 9.212], [4.908, 1.573, 12.673], [4.792, 7.288, 12.548], [6.719, 10.214, 6.144], [3.318, 1.574, 5.886], [5.481, 2.404, 7.67], [1.35, 1.24, 12.051], [9.179, 8.506, 12.298], [8.514, 4.124, 6.271], [2.336, 9.686, 10.973], [6.064, 8.851, 5.52], [4.417, 3.81, 10.286], [7.885, 9.503, 12.181], [1.253, 4.799, 7.981], [3.772, 6.725, 11.434], [6.24, 2.462, 21.769], [3.555, 9.426, 19.395], [7.704, 2.46, 23.161], [10.075, 7.77, 19.916], [10.13, 3.985, 19.934], [0.986, 5.962, 21.772], [0.987, 9.467, 21.768], [0.989, 2.465, 21.778], [8.962, 9.475, 21.571], [3.75, 7.716, 23.528], [7.575, 8.025, 19.034], [10.134, 0.743, 19.911], [5.798, 4.037, 16.103], [6.557, 4.208, 23.591], [3.714, 9.476, 21.572], [0.896, 0.763, 18.149], [4.561, 2.524, 17.968], [3.749, 4.214, 23.538], [5.126, 7.71, 22.062], [7.709, 5.959, 23.16], [4.718, 5.921, 17.826], [1.312, 7.715, 23.581], [8.965, 2.463, 21.579], [5.12, 0.712, 22.061], [6.714, 2.522, 15.3], [5.068, 9.525, 17.91], [5.917, 0.885, 16.071], [10.371, 0.715, 22.063], [4.858, 0.742, 19.919], [5.998, 7.582, 17.546], [0.88, 7.622, 18.182], [6.562, 7.71, 23.587], [3.507, 6.024, 19.481], [5.925, 0.945, 18.155], [7.709, 9.464, 23.158], [3.31, 2.549, 19.552], [1.807, 2.749, 18.079], [2.186, 9.45, 17.718], [2.459, 5.962, 23.158], [6.236, 9.462, 21.772], [2.457, 2.464, 23.166], [8.996, 4.214, 23.535], [4.885, 4.252, 19.9], [1.305, 0.712, 23.59], [2.363, 4.332, 19.944], [4.864, 7.701, 19.834], [2.074, 5.853, 17.948], [7.612, 4.261, 19.647], [8.996, 0.712, 23.536], [2.382, 0.697, 19.565], [2.33, 7.755, 19.646], [6.09, 4.278, 18.182], [6.554, 0.712, 23.587], [4.877, 7.826, 15.778], [3.747, 0.715, 23.534], [1.308, 4.216, 23.592], [10.374, 7.715, 22.059], [8.686, 2.493, 19.416], [8.852, 9.495, 19.5], [10.373, 4.212, 22.067], [7.22, 5.924, 17.824], [8.964, 5.965, 21.575], [9.001, 7.716, 23.528], [3.716, 5.96, 21.575], [2.458, 9.467, 23.156], [3.714, 2.467, 21.58], [5.121, 4.209, 22.066], [10.085, 9.492, 17.893], [6.238, 5.958, 21.776], [8.556, 6.1, 19.396], [0.503, 4.321, 16.101], [7.585, 0.566, 19.288], [7.57, 8.031, 16.054], [8.662, 2.299, 15.12], [0.768, 1.021, 16.054], [4.893, 6.708, 14.349], [0.504, 5.89, 13.985], [6.869, 5.912, 11.598], [0.926, 4.415, 18.654], [9.772, 9.556, 15.51], [9.821, 2.207, 17.828], [7.201, 2.563, 17.813], [5.92, 2.598, 13.396], [3.817, 10.025, 15.646], [8.869, 5.761, 15.416], [10.201, 2.591, 16.037], [3.211, 4.139, 16.308], [2.265, 6.454, 11.817], [3.534, 5.497, 14.388], [2.057, 5.416, 13.296]]}, "structure_after_r2SCAN": {"cell_angstrom": [10.5, 10.5, 29.0], "elements": "O O O O Si O Si O O O O O Si O O Si Si Si O Si Si O O O Si O Si O O Si O O O Si O O O O O Si Si O O Si O O O O O Si Si O O O O O O Si Si O Si O O O Si Si O O Si O O Si O Hf Hf O O O O O O O O O O O O Hf O O Hf Hf O O O Hf Hf O O Hf O Hf Hf O Hf Hf Hf Hf O O Hf O Hf O O O O O O O O O O Hf O O O O Hf Hf Hf Hf O O O O Hf O Hf O O Hf O O O O O Ga O Sr Ga Sr O O O Sr O Ga Sr O O Ga", "tags": "010011110010000101000110111100010010000011101100100010111111000110101101212112222211122112221222111211121121112222121111211121222112122222212111111111111111111111", "positions_angstrom": [[7.958, 3.794, 7.768], [6.364, 8.983, 10.178], [5.118, 6.359, 5.468], [9.864, 5.05, 6.217], [3.166, 9.093, 9.709], [1.33, 3.115, 10.244], [2.048, 2.662, 11.663], [5.797, 0.65, 11.643], [9.252, 0.925, 7.919], [0.346, 1.408, 5.786], [3.853, 2.615, 11.302], [6.62, 9.999, 7.782], [1.799, 3.466, 8.73], [5.679, 4.941, 7.557], [5.818, 0.955, 5.609], [-0.005, 5.93, 15.287], [1.825, 1.175, 6.464], [6.961, 10.232, 11.028], [1.164, 7.209, 6.675], [4.845, 2.131, 6.16], [5.746, 4.946, 5.924], [6.005, 3.597, 9.839], [3.866, 1.059, 13.484], [1.703, 10.051, 6.469], [0.936, 10.356, 11.354], [0.495, 7.401, 15.862], [7.926, 7.071, 14.814], [4.526, 5.248, 10.996], [5.318, 7.782, 7.797], [0.31, 5.913, 7.249], [3.46, 8.271, 6.123], [1.953, 3.676, 12.842], [8.858, 8.914, 8.948], [5.643, 9.071, 8.731], [8.908, 7.858, 13.672], [2.117, 8.838, 8.548], [7.311, 4.863, 5.459], [4.976, 3.59, 5.408], [1.847, 2.175, 7.752], [2.095, 8.552, 6.95], [8.86, 7.328, 9.412], [10.083, 6.062, 17.905], [7.925, 0.639, 10.089], [9.296, 1.217, 6.29], [6.714, 6.386, 13.993], [3.394, 3.838, 9.017], [4.357, 10.012, 9.049], [9.771, 6.56, 8.274], [7.54, 6.499, 9.602], [6.4, 3.652, 8.241], [5.002, 7.804, 6.197], [8.697, 2.614, 5.714], [9.44, 7.5, 11.008], [8.28, 0.032, 5.74], [0.023, 0.099, 10.053], [0.076, 9.471, 12.444], [3.902, 7.702, 10.056], [9.13, 10.484, 9.212], [4.954, 1.694, 12.574], [4.805, 7.34, 12.455], [6.719, 10.214, 6.144], [3.318, 1.574, 5.886], [5.481, 2.404, 7.67], [1.373, 1.254, 12.026], [9.228, 8.523, 12.24], [8.514, 4.124, 6.271], [2.354, 9.676, 10.966], [6.064, 8.851, 5.52], [4.42, 3.832, 10.234], [7.958, 9.542, 12.107], [1.253, 4.799, 7.981], [3.82, 6.735, 11.35], [6.265, 2.611, 21.464], [3.555, 9.594, 19.105], [7.73, 2.609, 22.857], [10.11, 7.92, 19.614], [10.136, 4.152, 19.604], [1.012, 6.112, 21.467], [1.012, 9.616, 21.464], [1.014, 2.615, 21.474], [8.988, 9.625, 21.266], [3.776, 7.865, 23.223], [7.59, 8.157, 18.832], [10.154, 0.891, 19.604], [5.792, 4.214, 15.813], [6.582, 4.357, 23.286], [3.739, 9.626, 21.268], [0.914, 0.896, 17.863], [4.582, 2.656, 17.673], [3.774, 4.363, 23.234], [5.152, 7.86, 21.757], [7.734, 6.108, 22.856], [4.699, 6.01, 17.556], [1.337, 7.864, 23.276], [8.99, 2.612, 21.275], [5.146, 0.862, 21.756], [6.787, 2.685, 15.137], [5.056, 9.708, 17.637], [5.968, 1.007, 15.782], [10.396, 0.865, 21.759], [4.878, 0.904, 19.623], [5.953, 7.713, 17.413], [0.896, 7.772, 17.894], [6.587, 7.86, 23.282], [3.49, 6.146, 19.19], [5.94, 1.085, 17.858], [7.734, 9.613, 22.853], [3.33, 2.692, 19.266], [1.823, 2.868, 17.794], [2.193, 9.608, 17.427], [2.484, 6.112, 22.853], [6.261, 9.611, 21.467], [2.483, 2.613, 22.861], [9.022, 4.364, 23.23], [4.893, 4.374, 19.612], [1.33, 0.862, 23.285], [2.363, 4.461, 19.645], [4.898, 7.837, 19.472], [2.064, 5.993, 17.667], [7.624, 4.368, 19.339], [9.021, 0.861, 23.231], [2.391, 0.84, 19.285], [2.356, 7.906, 19.342], [6.09, 4.422, 17.896], [6.579, 0.862, 23.282], [4.868, 7.938, 15.63], [3.772, 0.865, 23.23], [1.334, 4.366, 23.288], [10.399, 7.865, 21.754], [8.711, 2.632, 19.106], [8.868, 9.63, 19.209], [10.398, 4.361, 21.762], [7.201, 6.08, 17.592], [8.989, 6.114, 21.27], [9.026, 7.866, 23.223], [3.742, 6.11, 21.27], [2.483, 9.616, 22.851], [3.739, 2.617, 21.275], [5.146, 4.358, 21.761], [10.098, 9.627, 17.593], [6.263, 6.108, 21.471], [8.582, 6.224, 19.117], [0.549, 4.458, 15.889], [7.616, 0.714, 18.951], [7.57, 8.188, 15.91], [8.724, 2.518, 14.798], [0.794, 1.151, 15.759], [4.891, 6.781, 14.25], [0.382, 5.914, 13.722], [6.956, 5.626, 11.663], [0.932, 4.552, 18.318], [9.775, 9.718, 15.238], [9.832, 2.333, 17.514], [7.221, 2.714, 17.437], [5.968, 2.783, 13.187], [3.831, 10.107, 15.414], [8.866, 5.857, 15.318], [10.258, 2.727, 15.738], [3.23, 4.172, 16.034], [2.285, 6.463, 11.634], [3.462, 5.65, 14.232], [2.0, 5.498, 13.14]]}, "run_times": ["melt and quench of 2 cells with the learned potential PET-MAD, 64 runs (162 atoms): 2,303 to 5,479 s each on 4 vCPUs (AMD EPYC, Intel Xeon).", "r²SCAN relaxation, 128 runs (162 atoms): 106 to 926 s each on 16 vCPUs (AMD EPYC, Intel Xeon).", "HSE06 single point, 4 runs (162 atoms): 407 to 569 s each on 16 vCPUs (AMD EPYC)."]}